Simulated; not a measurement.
{"title": "Hydrogen abstraction by a radical, on α-cristobalite SiO₂(101) with 4.9 single silanols per nm²: first SiMe₃(NMe₂) binds at O–H and loses NMe₂ as HNMe₂; and in this step the radical NH₂ takes a hydrogen from the grafted group's Me", "sort": "hydrogen abstraction by a radical", "process": "Steps of this sort occur in a plasma's half-cycle of atomic layer deposition. These molecules and this surface are one of many combinations that were calculated for comparison, and need not be a working process.", "equation": "O–SiMe₃* + NH₂ → O–SiMe₂(CH₂)* + NH₃", "notation": "A star marks what is bound to the surface. The atoms before a grafted atom count the surface's hydrogens that its ligands have taken, and it may be bonded to more. Me is methyl and NMe₂ is dimethylamido.", "surface": "α-cristobalite SiO₂(101) with 4.9 single silanols per nm², carrying the product of O–H* + SiMe₃(NMe₂) → O–SiMe₃* + HNMe₂. Its Si atom is bonded to one O of the face's own", "molecules": ["SiMe₃(NMe₂), (dimethylamino)trimethylsilane (DMATMS)", "NH₂, amino radical"], "series": [{"series": "on α-cristobalite SiO₂(101) with 4.9 single silanols per nm²: first a precursor of Si binds at O–H and loses NMe₂ as HNMe₂; and in this step the radical NH₂ takes a hydrogen from the grafted group's Me", "what_changes": "the rest of the precursor", "here": "SiMe₃(NMe₂)"}, {"series": "on α-cristobalite SiO₂(101) with 4.9 single silanols per nm²: first SiMe₃(NMe₂) binds at O–H and loses NMe₂ as HNMe₂; and in this step the radical R takes a hydrogen from the grafted group's Me", "what_changes": "the radical R", "here": "NH₂"}], "method": {"slab": "The slab was cut from the bulk crystal, with two sheets of tetrahedra. Its lowest layers are held at the bulk's places, and their cut bonds are capped with H. Its top was annealed with the learned potential PET-MAD-S 1.6, and r²SCAN+rVV10 then chose among several forms. The cell has r²SCAN+rVV10's own lattice constants. For this record DFT relaxed all but the 40 held atoms of the slab's 124 (Si₃₃C₃H₂₄O₆₄), in a periodic cell of 12.86 by 12.86 Å at 99° (1.63 nm²) that is 27.5 Å high.", "dft": "Plane-wave PAW DFT in our DFT code, with a cutoff of 540 eV (around which the plane waves fade out), the Γ point alone, Gaussian smearing of 0.01 eV and a dipole correction. Each gas is one molecule in a box, at the same cutoff. Structures were converged on r²SCAN+rVV10's own forces, to 0.03 eV/Å unless a doubt says otherwise, by our optimiser, in which a learned potential only chooses the next point. Each energy is then a single point with a search for lower electronic states, magnetic ones included. The values in HSE06-D3(BJ), rev-vdW-DF2, RPBE and ωB97M-V are such single points on r²SCAN+rVV10's structures, and not those methods' own minima or saddles. RPBE has no dispersion term, so can put a state that dispersion binds, as it does a large adsorbed molecule, far too high.", "search": "The radical was set down by rule at the 2 most open sites, and the path was sought in DFT from there, with no wider search. Each saddle has a negative curvature in DFT, and was followed down on both sides. Another path, or another reaction altogether, may exist.", "clusters": "A value “on a cluster” is the slab's in ωB97M-V, plus the named method's less ωB97M-V's on CH8NSi, which is cut from each structure around the reacting atoms, with H on its 3 cut bonds. A gas is its own cluster. Those runs are our DFT code's, all-electron and scalar-relativistic, with the functionals in x2c-TZVPPall with added diffuse functions, and with no counterpoise correction. CCSD(T) is on restricted Hartree–Fock orbitals, with a frozen core and frozen natural orbitals, in x2c-TZVPPall, and MP2 adds the step to x2c-QZVPPall with diffuse functions, without extrapolating. Whatever the cluster leaves out, such as most of a molecule's binding by dispersion, stays the hybrid's. As a test of the cut, the change from r²SCAN+rVV10 to ωB97M-V in the barrier differs by 0.08 eV between cluster and slab, or 12% of that value.", "zero_point_terms": "They are harmonic, from the vibrations of 8 atoms at and around the reacting bonds, with all the others held. Each is for r²SCAN+rVV10's own states, and needn't suit a method whose value is between others."}, "known_errors": ["This sort of step hasn't been checked against measurements. Where 17 of our saddles' energies from the gas were set against experiments, mostly for small molecules on silicon and metals, r²SCAN+rVV10 was off by 0.38 eV on average (70% of their mean size), and too low in 16. On the same structures the error was 0.30 eV (55%) in rev-vdW-DF2, 0.28 eV (51%) in RPBE.", "On our structures, mostly of non-metals, VASP's single points repeated 133 of r²SCAN+rVV10's barriers to 0.008 eV on average (1% of their mean size), and 159 reaction energies to 0.012 eV (1%). A finer k-mesh moved such values by under 0.01 eV on average (under 1%), and by 0.17 eV at most.", "Energies are electronic ones, extrapolated to no smearing, with no zero-point, thermal or entropy terms and no spin–orbit coupling. They hold for this slab and coverage, and the slab's size wasn't varied for this case."], "doubts": ["Some of these results are doubtful; see the notes after them."], "reacting_bonds": {"site_and_mechanism": "from a CH₃ bonded to one Si", "bonds_to_form": ["N125–H116"], "bonds_to_break": ["C113–H116"]}, "outcome": "One saddle was found on the path.", "values": [{"quantity": "barrier", "definition": "The energy of the saddle less that of the path's start.", "eV": {"CCSD(T) on a cluster": 0.84, "HSE06-D3(BJ)": 0.69, "rev-vdW-DF2": 0.49, "RPBE": 0.39, "ωB97M-V": 0.82}, "zero_point_term_to_add_eV": {"r²SCAN+rVV10": -0.13}}, {"quantity": "saddle's energy from the gas", "definition": "The energy of the saddle less that of the reactants apart. It's negative where the saddle lies below the gas's level.", "eV": {"CCSD(T) on a cluster": 0.42, "HSE06-D3(BJ)": 0.23, "rev-vdW-DF2": 0.03, "RPBE": 0.25, "ωB97M-V": 0.4}, "zero_point_term_to_add_eV": {"r²SCAN+rVV10": -0.02}}, {"quantity": "reverse barrier", "definition": "The energy of the saddle less that of the path's end.", "eV": {"r²SCAN+rVV10": 0.68, "CCSD(T) on a cluster": 0.88, "HSE06-D3(BJ)": 0.72, "rev-vdW-DF2": 0.58, "RPBE": 0.59, "ωB97M-V": 0.87}, "agreement": "The slab's 4 methods with dispersion span 0.29 eV, or 43% of r²SCAN+rVV10's value.", "zero_point_term_to_add_eV": {"r²SCAN+rVV10": -0.12}}, {"quantity": "adsorption energy", "definition": "The energy of the path's start less that of the reactants apart. It's negative where the gas binds, before it reacts. That state is only where the aimed path led, and no other place was searched.", "eV": {"r²SCAN+rVV10": -0.5, "CCSD(T) on a cluster": -0.42, "HSE06-D3(BJ)": -0.46, "rev-vdW-DF2": -0.47, "RPBE": -0.14, "ωB97M-V": -0.42}, "agreement": "The slab's 4 methods with dispersion agree on the sign, and span 0.08 eV, or 16% of r²SCAN+rVV10's value. RPBE, without dispersion, has the same sign as r²SCAN+rVV10.", "zero_point_term_to_add_eV": {"r²SCAN+rVV10": 0.1}}, {"quantity": "reaction energy", "definition": "The energy of the products apart less that of the reactants apart. It's negative where the step releases energy. The surface after was relaxed from this path's end, and may not be in its lowest form.", "eV": {"r²SCAN+rVV10": -0.36, "CCSD(T) on a cluster": -0.32, "HSE06-D3(BJ)": -0.34, "rev-vdW-DF2": -0.4, "RPBE": -0.36, "ωB97M-V": -0.33}, "agreement": "The slab's 4 methods with dispersion agree on the sign, and span 0.07 eV, or 19% of r²SCAN+rVV10's value. RPBE, without dispersion, has the same sign as r²SCAN+rVV10.", "zero_point_term_to_add_eV": {"r²SCAN+rVV10": 0.05}}, {"quantity": "reaction energy before anything leaves", "definition": "The energy of the path's end less that of the reactants apart.", "eV": {"r²SCAN+rVV10": -0.52, "CCSD(T) on a cluster": -0.46, "HSE06-D3(BJ)": -0.49, "rev-vdW-DF2": -0.55, "RPBE": -0.34, "ωB97M-V": -0.47}, "agreement": "The slab's 4 methods with dispersion agree on the sign, and span 0.08 eV, or 15% of r²SCAN+rVV10's value. RPBE, without dispersion, has the same sign as r²SCAN+rVV10.", "zero_point_term_to_add_eV": {"r²SCAN+rVV10": 0.1}}, {"quantity": "desorption energy of what leaves", "definition": "The energy of the products apart less that of the path's end. It includes the surface's relaxation afterwards, and no barrier to it was searched for.", "eV": {"CCSD(T) on a cluster": 0.14, "HSE06-D3(BJ)": 0.15, "rev-vdW-DF2": 0.15, "RPBE": -0.03, "ωB97M-V": 0.15}, "zero_point_term_to_add_eV": {"r²SCAN+rVV10": -0.05}}], "rate_constants": {"about": "log₁₀ of rates in s⁻¹ over one saddle at one site, by harmonic transition-state theory. Each takes its method's energies, and r²SCAN+rVV10's quantum vibrations of the atoms that the zero-point terms cover, with those under 50 cm⁻¹ raised to that. The spread is that of the methods with dispersion. It isn't the whole error, since tunnelling, other paths, anharmonic motion and the other atoms' entropy are left out. None is given where a barrier is too low for the theory, or from a molecule that the method binds by under 3kT. They haven't been checked against measurements, and aren't rates of growth or etching.", "tables": [{"of": "From the gas over the saddle. It's for a free site and an ideal gas at 1 Torr, and holds while adsorbed molecules mostly desorb again. None is given where they would mostly fill the site.", "rates": [{"celsius": 100, "log10_per_second": {"r²SCAN+rVV10": 1.4, "CCSD(T) on a cluster": -2.2, "HSE06-D3(BJ)": 0.4, "rev-vdW-DF2": 3.2, "RPBE": 0.1, "ωB97M-V": -1.9}, "spread_in_decades": 5.4}, {"celsius": 200, "log10_per_second": {"r²SCAN+rVV10": 1.8, "CCSD(T) on a cluster": -1.1, "HSE06-D3(BJ)": 1.0, "rev-vdW-DF2": 3.2, "RPBE": 0.8, "ωB97M-V": -0.8}, "spread_in_decades": 4.3}, {"celsius": 300, "log10_per_second": {"r²SCAN+rVV10": 2.1, "CCSD(T) on a cluster": -0.3, "HSE06-D3(BJ)": 1.4, "rev-vdW-DF2": 3.2, "RPBE": 1.2, "ωB97M-V": -0.1}, "spread_in_decades": 3.5}, {"celsius": 400, "log10_per_second": {"r²SCAN+rVV10": 2.3, "CCSD(T) on a cluster": 0.3, "HSE06-D3(BJ)": 1.7, "rev-vdW-DF2": 3.3, "RPBE": 1.6, "ωB97M-V": 0.5}, "spread_in_decades": 3.0}]}, {"of": "From the path's start over the saddle. The molecule can desorb instead, so this doesn't rank gases by how readily they react.", "rates": [{"celsius": 100, "log10_per_second": {"r²SCAN+rVV10": 6.0, "CCSD(T) on a cluster": 3.4, "HSE06-D3(BJ)": 5.5, "rev-vdW-DF2": 8.2, "RPBE": null, "ωB97M-V": 3.7}, "spread_in_decades": 4.8}, {"celsius": 200, "log10_per_second": {"r²SCAN+rVV10": 7.5, "CCSD(T) on a cluster": 5.5, "HSE06-D3(BJ)": 7.1, "rev-vdW-DF2": 9.2, "RPBE": null, "ωB97M-V": 5.7}, "spread_in_decades": 3.7}, {"celsius": 300, "log10_per_second": {"r²SCAN+rVV10": 8.5, "CCSD(T) on a cluster": 6.9, "HSE06-D3(BJ)": 8.2, "rev-vdW-DF2": 9.9, "RPBE": null, "ωB97M-V": 7.0}, "spread_in_decades": 3.0}, {"celsius": 400, "log10_per_second": {"r²SCAN+rVV10": 9.2, "CCSD(T) on a cluster": 7.8, "HSE06-D3(BJ)": 8.9, "rev-vdW-DF2": 10.4, "RPBE": null, "ωB97M-V": 8.0}, "spread_in_decades": 2.6}]}, {"of": "Backwards from the path's end over the saddle. The molecule can desorb instead, so this doesn't rank gases by how readily they react.", "rates": [{"celsius": 100, "log10_per_second": {"r²SCAN+rVV10": 4.2, "CCSD(T) on a cluster": null, "HSE06-D3(BJ)": 3.6, "rev-vdW-DF2": 5.6, "RPBE": null, "ωB97M-V": 1.6}}]}]}, "notes": ["A separate search over sites and conformers found no product of this equation alone that lies more than 0.05 eV below this path's."], "states": {"about": "All of these are r²SCAN+rVV10's, unless a key names another method. An atom's number is its place in the cell, and a bonded neighbour is any atom within about 1.3 times the sum of the covalent radii, which at a saddle can be a mere contact. Energies count from the surface before the step, with any arriving gas far away. An imaginary wavenumber is from DFT's curvature along a direction that the optimiser's model gave, so its size is a lower limit. Stiff vibrations are the harmonic ones above 1300 cm⁻¹, of the atoms around the reacting bonds alone. Atoms' moments are Hirshfeld's. A slab's gap and edges are those of the whole thin slab at its k-points, surface states and underside included, so they aren't the material's own. Where a molecule has no bound empty level, its LUMO is a state of its box. The dipole is the whole cell's, and is positive where its positive end is on top.", "in_order": [{"state": "the surface before the step", "is": "a minimum", "lengths_Å": {"C113–H116": 1.09}, "stiff_vibrations_per_cm": [1458, 1468, 3014, 3092, 3100], "bonded_neighbours_Å": {"C113": "H116 1.09, H114 1.09, H115 1.09, Si112 1.86", "H116": "C113 1.09"}, "bader_charges_e": {"C113": -0.76, "H116": 0.01}, "gap_eV": {"r²SCAN+rVV10": 5.97, "HSE06-D3(BJ)": 6.82}, "band_edges_from_the_vacuum_eV": {"r²SCAN+rVV10": {"highest_filled": -7.32, "lowest_empty": -1.35}, "HSE06-D3(BJ)": {"highest_filled": -7.99, "lowest_empty": -1.17}}, "dipole_e_Å": 0.13}, {"state": "the arriving gas", "is": "a molecule of NH₂", "stiff_vibrations_per_cm": [1533, 3361, 3453], "bonded_neighbours_Å": {"N125": "H126 1.03, H127 1.03"}, "bader_charges_e": {"N125": -0.67}, "moments_muB": {"molecule": 1.0, "N125": 0.9}, "homo_lumo_gap_eV": {"r²SCAN+rVV10": 3.94, "HSE06-D3(BJ)": 5.17}}, {"state": "the path's start", "is": "a minimum", "energy_eV": -0.5, "lengths_Å": {"N125–H116": 5.67, "C113–H116": 1.09}, "stiff_vibrations_per_cm": [1456, 1468, 1526, 3015, 3091, 3098, 3416, 3521], "bonded_neighbours_Å": {"C113": "H116 1.09, H114 1.09, H115 1.09, Si112 1.86", "H116": "C113 1.09", "N125": "H127 1.02, H126 1.02"}, "bader_charges_e": {"C113": -0.76, "H116": 0.01, "N125": -0.74, "sum over the atoms from the gas": 0.04}, "moments_muB": {"cell": 1.0, "N125": 0.86}, "gap_eV": {"r²SCAN+rVV10": 3.27, "HSE06-D3(BJ)": 4.37}, "dipole_e_Å": 0.37}, {"state": "the saddle", "is": "a saddle", "lengths_Å": {"N125–H116": 1.34, "C113–H116": 1.27}, "angles_deg": {"C113–H116–N125": 168}, "imaginary_wavenumber_per_cm": 1280, "stiff_vibrations_per_cm": [1388, 1411, 1552, 3058, 3135, 3389, 3481], "bonded_neighbours_Å": {"C113": "H114 1.09, H115 1.09, H116 1.27, Si112 1.86", "H116": "C113 1.27, N125 1.34", "N125": "H127 1.02, H126 1.02, H116 1.34"}, "bader_charges_e": {"C113": -0.88, "H116": 0.25, "N125": -0.85}, "moments_muB": {"cell": 1.0, "N125": 0.53, "C113": 0.3}, "gap_eV": {"r²SCAN+rVV10": 2.32, "HSE06-D3(BJ)": 3.28}, "dipole_e_Å": 0.1}, {"state": "the path's end", "is": "a minimum", "energy_eV": -0.52, "lengths_Å": {"N125–H116": 1.01, "C113–H116": 3.07}, "stiff_vibrations_per_cm": [1385, 1666, 1686, 3112, 3203, 3455, 3570, 3583], "bonded_neighbours_Å": {"C113": "H115 1.09, H114 1.09, Si112 1.84", "H116": "N125 1.01", "N125": "H127 1.01, H126 1.01, H116 1.01"}, "bader_charges_e": {"C113": -0.83, "H116": 0.38, "N125": -1.07}, "moments_muB": {"cell": 1.0, "C113": 0.69}, "gap_eV": {"r²SCAN+rVV10": 2.78, "HSE06-D3(BJ)": 3.61}, "dipole_e_Å": 0.2}, {"state": "the surface after the step", "is": "a minimum", "stiff_vibrations_per_cm": [1387, 3103, 3197], "bonded_neighbours_Å": {"C113": "H115 1.09, H114 1.09, Si112 1.85"}, "bader_charges_e": {"C113": -0.84}, "moments_muB": {"cell": 1.0, "C113": 0.71}, "gap_eV": {"r²SCAN+rVV10": 3.02, "HSE06-D3(BJ)": 3.77}, "band_edges_from_the_vacuum_eV": {"r²SCAN+rVV10": {"highest_filled": -6.4, "lowest_empty": -3.38}, "HSE06-D3(BJ)": {"highest_filled": -6.9, "lowest_empty": -3.14}}, "dipole_e_Å": 0.18}, {"state": "the leaving gas", "is": "a molecule of NH₃", "lengths_Å": {"N125–H116": 1.01}, "stiff_vibrations_per_cm": [1669, 1669, 3468, 3591, 3592], "bonded_neighbours_Å": {"H116": "N125 1.01", "N125": "H116 1.01, H127 1.01, H126 1.01"}, "bader_charges_e": {"H116": 0.35, "N125": -1.05}, "homo_lumo_gap_eV": {"r²SCAN+rVV10": 6.23, "HSE06-D3(BJ)": 6.76}}]}, "structures": {"about": "Positions in Å of the reacting groups and the atoms that hold them, with the vacuum along +z. The slab is periodic in its plane, so two bonded atoms may be printed a cell apart. The minima and saddles are r²SCAN+rVV10's.", "the path's start": "Si112 1.03 10.83 15.40; C113 1.87 12.14 16.42; H114 2.89 12.32 16.07; H115 1.33 13.09 16.40; H116 1.93 11.84 17.47; N125 6.56 9.21 15.53; H126 6.79 10.19 15.35; H127 7.24 8.87 16.22", "the saddle": "Si112 1.10 10.98 15.40; C113 2.01 12.31 16.33; H114 3.02 12.52 15.98; H115 1.47 13.22 16.58; H116 2.15 11.73 17.46; N125 2.52 11.28 18.65; H126 3.49 11.01 18.44; H127 2.62 12.16 19.17", "the path's end": "Si112 1.21 11.22 15.41; C113 2.20 12.64 16.04; H114 3.13 12.94 15.57; H115 2.02 13.11 17.00; H116 4.99 11.44 16.47; N125 4.72 11.14 17.41; H126 5.10 10.21 17.53; H127 5.23 11.73 18.06"}, "notes_on_the_results": {"doubts": ["The radical takes a hydrogen bond from a surface OH at the path's start, but not at its top saddle. "]}, "run_times": ["search for the lowest product with the learned potential PET-MAD and D3(BJ), 2 runs (127 to 134 atoms): 604 to 612 s each on 16 vCPUs (AMD EPYC).", "first guesses at the step's saddles with the learned potential PET-MAD and D3(BJ) (134 atoms): 273 s on 16 vCPUs (Intel Xeon).", "relaxations with a learned potential, and not DFT (124 atoms): 37 s on one shared H100.", "checks of the proposed structures with the learned potential PET-MAD and D3(BJ) (134 atoms): 56 s on 8 vCPUs (AMD EPYC).", "r²SCAN+rVV10 relaxation in our DFT code, with the learned potential PET-MAD choosing the steps, 11 runs (112 to 124 atoms): 32 to 269 s each on 16 vCPUs (AMD EPYC).", "r²SCAN+rVV10 single point in our DFT code, with a search for lower electronic states, 14 runs (112 to 127 atoms): 43 to 231 s each on 16 vCPUs (AMD EPYC, Intel Xeon).", "r²SCAN+rVV10 relaxation of a molecule in our DFT code, with the learned potential PET-MAD choosing the steps, 3 runs (3 to 22 atoms): 20 to 37 s each on 8 vCPUs (AMD EPYC).", "r²SCAN+rVV10 single point of a molecule in our DFT code, with a search for lower electronic states, 3 runs (3 to 22 atoms): 19 to 52 s each on 8 vCPUs (AMD EPYC).", "r²SCAN+rVV10 search for saddles and their ends in our DFT code, with the learned potential PET-MAD choosing the steps (127 atoms): 1,463 s on 16 vCPUs (AMD EPYC).", "rev-vdW-DF2 single point of a molecule in our DFT code, with a search for lower electronic states, 2 runs (3 to 4 atoms): 17 s each on 8 vCPUs (AMD EPYC).", "RPBE single point of a molecule in our DFT code, with a search for lower electronic states, 2 runs (3 to 4 atoms): 11 to 17 s each on 8 vCPUs (AMD EPYC).", "HSE06-D3(BJ) single point of a molecule in our DFT code, with a search for lower electronic states, 2 runs (3 to 4 atoms): 15 to 19 s each on 8 vCPUs (AMD EPYC).", "ωB97M-V single point of a molecule in our DFT code, with a search for lower electronic states, 2 runs (3 to 4 atoms): 35 to 48 s each on 8 vCPUs (AMD EPYC).", "rev-vdW-DF2 single point in our DFT code, with a search for lower electronic states (124 atoms): 71 s on 16 vCPUs (AMD EPYC).", "RPBE single point in our DFT code, with a search for lower electronic states (124 atoms): 34 s on 16 vCPUs (AMD EPYC).", "HSE06-D3(BJ) single point in our DFT code, with a search for lower electronic states (124 atoms): 19 s on one H200.", "ωB97M-V single point in our DFT code, with a search for lower electronic states (124 atoms): 26 s on one H200.", "rev-vdW-DF2 single points on 4 structures in our DFT code, with a search for lower electronic states (127 atoms): 345 s on 16 vCPUs (AMD EPYC).", "RPBE single points on 4 structures in our DFT code, with a search for lower electronic states (127 atoms): 275 s on 16 vCPUs (AMD EPYC).", "HSE06-D3(BJ) single points on 4 structures in our DFT code, with a search for lower electronic states (127 atoms): 46 s on one H200.", "ωB97M-V single points on 4 structures in our DFT code, with a search for lower electronic states (127 atoms): 117 s on one H200.", "r²SCAN+rVV10 force constants by finite differences in our DFT code, 5 runs (123 to 127 atoms): 324 to 1,117 s each on 16 vCPUs (AMD EPYC).", "r²SCAN+rVV10 force constants by finite differences in our DFT code, 2 runs (3 to 4 atoms): 66 to 85 s each on 8 vCPUs (AMD EPYC).", "single points of a molecule or a capped cluster in HSE06-D3(BJ), ωB97M-V, r²SCAN+rVV10, in a triple-zeta basis, in our DFT code, 7 runs (3 to 11 atoms): 6 to 18 s each on 8 vCPUs (AMD EPYC, Intel Xeon).", "CCSD(T) of a molecule or a capped cluster in a triple-zeta basis, with MP2 in a quadruple-zeta one, in our DFT code, 7 runs (3 to 11 atoms): 7 to 87 s each on 8 vCPUs (AMD EPYC, Intel Xeon)."]}